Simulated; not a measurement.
{"material": "TaMoN on AlSb(001)", "family": "metallic compounds on III–V and II–VI semiconductors", "design": {"semiconductor": "AlSb", "face": "(001)", "contact": "TaMoN"}, "name": "TaMoN on AlSb(001)", "semiconductor": "AlSb", "semiconductor_face": "(001)", "contact": "TaMoN", "contact_structure": "relaxed from COD 1525430", "contact_space_group": "P4/nmm", "spin": "none, so any magnetic order is left out", "terminating_element": null, "segregated_element": null, "method": "Periodic cells of alternating semiconductor and contact, each with two interfaces and its own orientation of the contact, which takes the strain. The learned potential PET-MAD chose each cell's endings and arrangement. Our DFT code then relaxed all but the semiconductor's middle in r²SCAN (PAW, 480 eV). A barrier joins r²SCAN's Fermi level to the bulk's HSE06 band edges through the electrostatic potential in that middle, with spin–orbit coupling in the valence edge. It and the interface energy are means of the cell's two interfaces. The interface energy is against the bulk semiconductor and the strained contact, whose strain energy is the learned potential's, at the chemical potentials given, which are in the middle of any range that is left free, and against the pure element for any added atoms. That with no reservoir has each cell at the potentials that favour it least, of those that the two crystals allow. A relaxation has settled once its forces are under 0.12 eV/Å and the next step promises under 0.03 eV, or once they are under 0.35 eV/Å and two steps have gained under 0.03 eV.", "check_against_measurements": {"summary": "This method failed its comparison with measurements on such contacts. Against 47 published barriers of cleanly laid contacts on III–V crystals, nearly all pure metals and two on an antimony-covered face, it was 0.30 eV off (root mean square), and 0.19 eV too low on average. The difference between two contacts on one crystal was 0.22 eV off, which is worse than the 0.17 eV of predicting none, though the difference between two semiconductors under one metal did beat that. These compounds, the ordered alloys and interface energies are unchecked. So these values are this method's, and aren't known to be a real contact's.", "properties": {}}, "notes": ["with one cell, the barrier is that of the arrangement found, and another search could give a different one", "every interface is clean and at 0 K; the search lets the outer 3 to 4 Å of each crystal mix, which for a reactive metal can take up most or all of the contact, as that may be only 11 Å thick", "the search is short and can miss the lowest arrangement, and the barriers have no image lowering or band bending", "the k-mesh is shifted to leave out the zone's centre, so states at a band's very edge aren't sampled; a negative barrier means that the Fermi level lies in the band, and its size is rough", "VASP supplied the band edges' small steps from the k-mesh to the true extrema, and the spin–orbit shift"], "electron_barrier_eV": 1.11, "hole_barrier_eV": 0.46, "hse06_band_gap_eV": 1.57, "interface_energy_J_per_m2": 0.31, "interface_energy_with_no_reservoir_J_per_m2": 2.92, "values_are": "means over the cells", "cells_without_a_result": 0, "barrier_standard_error_eV": 0.41, "barrier_standard_error_is": "from the difference between a cell's two interfaces", "chemical_potentials_against_the_elements_eV": {"Al": -0.27, "Sb": -0.27, "Ta": -0.89, "Mo": -0.89, "N": -0.89}, "cells": [{"contact_face": "(001)", "contact_strains_percent": [0.4, 0.4], "area_angstrom2": 38.2, "formula": "Al16Mo16N26Sb16Ta22", "electron_barrier_eV": 1.11, "hole_barrier_eV": 0.46, "interface_energy_J_per_m2": 0.31, "rough_electron_barriers_at_the_semiconductors_upper_and_lower_faces_from_the_field_in_its_middle_eV": [0.7, 1.53], "k_mesh": [4, 4, 1], "largest_force_eV_per_angstrom": 0.077, "relaxation_settled": true, "thickest_mixed_layer_angstrom": 0.0, "contact_atoms": 64, "contact_atoms_over_3.6_angstrom_from_the_semiconductors": 54, "structure_from_the_learned_potential": {"lattice_angstrom": [[4.37, 4.37, 0.0], [-4.37, 4.37, 0.0], [2.187, 0.123, 46.446]], "species": ["Ta", "Ta", "Ta", "Ta", "N", "N", "N", "N", "N", "Ta", "N", "N", "Ta", "Ta", "N", "N", "N", "Al", "Al", "Sb", "Sb", "Al", "Al", "Sb", "Sb", "Al", "Al", "Sb", "Sb", "Al", "Al", "Sb", "Sb", "Al", "Al", "Sb", "Sb", "Al", "Al", "Sb", "Sb", "Al", "Al", "Sb", "Sb", "Al", "Al", "Sb", "Sb", "N", "Ta", "Ta", "N", "N", "N", "Ta", "N", "N", "N", "N", "Ta", "Ta", "Ta", "Ta", "Mo", "Mo", "Mo", "Mo", "Mo", "Mo", "Mo", "Mo", "Ta", "Ta", "Ta", "Ta", "N", "N", "N", "N", "N", "N", "N", "N", "Ta", "Ta", "Ta", "Ta", "Mo", "Mo", "Mo", "Mo", "Mo", "Mo", "Mo", "Mo"], "cartesian_positions_angstrom": [[-2.193, 6.367, -16.785], [2.173, 6.492, -16.647], [-0.069, 4.279, -16.552], [0.046, 8.625, -16.55], [2.17, 4.189, -16.386], [-2.198, 4.272, -16.402], [0.023, 2.079, -16.375], [-0.04, 6.451, -16.369], [2.199, 6.336, -14.459], [2.147, 4.178, -14.385], [0.099, 4.309, -14.376], [4.25, 4.327, -14.362], [-0.218, 2.081, -14.017], [0.104, 6.5, -13.847], [2.216, 2.384, -13.539], [0.721, 6.529, -12.179], [-0.311, 2.15, -12.143], [1.558, 2.173, -11.699], [-2.025, 2.195, -11.273], [2.213, 4.234, -10.032], [-2.152, 4.511, -10.027], [-4.342, 4.333, -8.52], [0.036, 4.414, -8.515], [-0.022, 2.187, -6.973], [0.02, 6.56, -6.919], [-2.185, 2.185, -5.408], [2.185, 2.185, -5.408], [-2.185, 4.37, -3.863], [2.185, 4.37, -3.863], [0.0, 0.0, -2.318], [0.0, 4.37, -2.318], [0.0, 2.185, -0.772], [0.0, 6.555, -0.772], [2.185, 6.555, 0.772], [2.185, 2.185, 0.772], [-2.185, 4.37, 2.318], [2.185, 4.37, 2.318], [0.0, 0.0, 3.863], [0.0, 4.37, 3.863], [0.0, 2.185, 5.408], [0.0, 6.555, 5.408], [-2.186, 2.185, 6.896], [2.184, 2.181, 7.006], [2.186, 4.453, 8.503], [-2.184, 4.28, 8.51], [4.365, 4.366, 10.06], [0.004, 4.368, 10.06], [-0.652, 6.55, 11.559], [0.648, 2.181, 11.558], [-2.19, 2.286, 14.35], [-0.04, 2.219, 14.381], [0.015, 6.579, 14.386], [-0.095, 4.372, 14.439], [-4.284, 4.372, 14.446], [-2.188, 6.471, 14.552], [-2.193, 4.396, 14.558], [2.177, 4.368, 16.485], [-0.005, 2.189, 16.459], [-0.003, 6.56, 16.464], [-2.192, 4.361, 16.518], [2.18, 6.48, 16.662], [4.284, 4.376, 16.67], [0.07, 4.375, 16.672], [2.182, 2.26, 16.698], [-0.01, 6.557, 18.598], [2.176, 4.374, 18.665], [-2.196, 4.369, 18.602], [-0.011, 2.188, 18.598], [2.175, 6.562, 20.119], [4.364, 4.372, 20.12], [-0.015, 4.372, 20.121], [2.174, 2.183, 20.121], [-0.006, 6.561, 21.954], [2.179, 4.376, 21.952], [-2.19, 4.377, 21.957], [-0.005, 2.191, 21.955], [-2.192, 2.191, 22.295], [-0.006, 0.006, 22.295], [-0.006, 4.376, 22.297], [2.179, 2.191, 22.297], [-0.008, 6.561, 24.222], [2.177, 4.377, 24.223], [-2.193, 4.377, 24.226], [-0.008, 2.193, 24.225], [-2.195, 2.192, 24.56], [-0.008, 0.006, 24.559], [-0.008, 4.38, 24.564], [2.18, 2.194, 24.561], [-0.01, 6.568, 26.412], [2.18, 4.374, 26.402], [-2.201, 4.376, 26.403], [-0.01, 2.182, 26.406], [2.19, 6.561, 27.9], [4.358, 4.386, 27.935], [-0.012, 4.363, 27.864], [2.158, 2.191, 27.908]]}, "structure_relaxed_in_r2scan": {"lattice_angstrom": [[4.37, 4.37, 0.0], [-4.37, 4.37, 0.0], [2.197, 0.095, 46.298]], "species": ["Ta", "Ta", "Ta", "Ta", "N", "N", "N", "N", "N", "Ta", "N", "N", "Ta", "Ta", "N", "N", "N", "Al", "Al", "Sb", "Sb", "Al", "Al", "Sb", "Sb", "Al", "Al", "Sb", "Sb", "Al", "Al", "Sb", "Sb", "Al", "Al", "Sb", "Sb", "Al", "Al", "Sb", "Sb", "Al", "Al", "Sb", "Sb", "Al", "Al", "Sb", "Sb", "N", "Ta", "Ta", "N", "N", "N", "Ta", "N", "N", "N", "N", "Ta", "Ta", "Ta", "Ta", "Mo", "Mo", "Mo", "Mo", "Mo", "Mo", "Mo", "Mo", "Ta", "Ta", "Ta", "Ta", "N", "N", "N", "N", "N", "N", "N", "N", "Ta", "Ta", "Ta", "Ta", "Mo", "Mo", "Mo", "Mo", "Mo", "Mo", "Mo", "Mo"], "cartesian_positions_angstrom": [[-2.188, 6.349, -16.575], [2.165, 6.533, -16.516], [-0.103, 4.304, -16.469], [0.051, 8.636, -16.463], [2.157, 4.24, -16.311], [-2.213, 4.274, -16.285], [0.005, 2.098, -16.243], [-0.036, 6.47, -16.241], [2.184, 6.341, -14.346], [2.129, 4.211, -14.348], [0.1, 4.347, -14.27], [4.218, 4.347, -14.257], [-0.226, 2.084, -13.956], [0.069, 6.489, -13.755], [2.2, 2.338, -13.581], [0.695, 6.52, -12.1], [-0.294, 2.148, -12.078], [1.565, 2.146, -11.685], [-2.02, 2.194, -11.257], [2.216, 4.225, -10.044], [-2.156, 4.502, -10.019], [-4.339, 4.316, -8.504], [0.035, 4.41, -8.506], [-0.024, 2.18, -6.981], [0.023, 6.549, -6.918], [-2.185, 2.185, -5.408], [2.185, 2.185, -5.408], [-2.185, 4.37, -3.863], [2.185, 4.37, -3.863], [0.0, 0.0, -2.318], [0.0, 4.37, -2.318], [0.0, 2.185, -0.772], [0.0, 6.555, -0.772], [2.185, 6.555, 0.772], [2.185, 2.185, 0.772], [-2.185, 4.37, 2.318], [2.185, 4.37, 2.318], [0.0, 0.0, 3.863], [0.0, 4.37, 3.863], [0.0, 2.185, 5.408], [0.0, 6.555, 5.408], [-2.185, 2.186, 6.892], [2.185, 2.182, 6.994], [2.185, 4.449, 8.484], [-2.186, 4.287, 8.491], [4.367, 4.382, 10.044], [0.002, 4.382, 10.044], [-0.66, 6.56, 11.518], [0.656, 2.19, 11.521], [-2.189, 2.291, 14.394], [-0.026, 2.218, 14.356], [-0.004, 6.584, 14.358], [-0.107, 4.367, 14.418], [-4.28, 4.366, 14.42], [-2.188, 6.461, 14.536], [-2.197, 4.399, 14.543], [2.177, 4.362, 16.452], [-0.01, 2.188, 16.444], [-0.006, 6.558, 16.448], [-2.193, 4.362, 16.49], [2.178, 6.46, 16.618], [4.269, 4.372, 16.644], [0.084, 4.371, 16.644], [2.177, 2.269, 16.7], [-0.009, 6.557, 18.56], [2.176, 4.379, 18.632], [-2.194, 4.366, 18.551], [-0.008, 2.188, 18.56], [2.176, 6.562, 20.131], [4.363, 4.374, 20.13], [-0.011, 4.375, 20.129], [2.176, 2.189, 20.133], [-0.012, 6.562, 21.969], [2.177, 4.371, 21.967], [-2.194, 4.373, 21.966], [-0.01, 2.191, 21.968], [-2.196, 2.187, 22.295], [-0.008, 0.005, 22.298], [-0.01, 4.376, 22.296], [2.174, 2.186, 22.299], [-0.012, 6.561, 24.222], [2.177, 4.371, 24.22], [-2.193, 4.371, 24.218], [-0.012, 2.191, 24.22], [-2.199, 2.185, 24.534], [-0.006, 0.007, 24.538], [-0.006, 4.378, 24.537], [2.172, 2.185, 24.536], [-0.007, 6.566, 26.4], [2.179, 4.374, 26.391], [-2.198, 4.378, 26.391], [-0.007, 2.182, 26.394], [2.177, 6.556, 27.885], [4.363, 4.371, 27.918], [-0.008, 4.376, 27.838], [2.174, 2.185, 27.9]]}}], "notes_on_the_results": {"notes": ["the search could add or remove atoms at the chemical potentials given, as if from a reservoir, and the interface energy includes what that gained; had the two crystals been their only source, with pure elements left over, the same cells would give 2.92 J/m², or less if those elements reacted in turn"]}, "run_times": ["structure search with the learned potential PET-MAD (96 atoms): 623 s on 16 vCPUs (AMD EPYC).", "r²SCAN relaxation in our DFT code (96 atoms): 104 s on 16 vCPUs (AMD EPYC).", "r²SCAN single point in our DFT code (96 atoms): 289 s on 16 vCPUs (AMD EPYC)."]}